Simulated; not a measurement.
{"formula": "As2Se3", "space_group": "C2/m", "property": "a dopant's or impurity's charge states, levels and formation energy", "of": {"defect": "interstitial P"}, "series": ["Guests between the atoms in As2Se3 (C2/m)", "P between the atoms in different crystals"], "results": {"r²SCAN+rVV10": {"method": {"name": "r²SCAN+rVV10 supercell at one k-point, searched from several starting structures in PBEsol, corrected for its size, and set against HSE06's band edges", "program": "VASP 6.6.1 for the supercells and the alignment of the band edges, and our DFT code for the host's permittivities, gap in HSE06 and competing phases, with our own scripts for the search, the relaxations and the size correction", "known_error": "As it's run here, against 10 measured levels of interstitials (all in Si or Ge), this method was 0.08 eV off on average, or 7% of the gap (18% at worst), where guessing mid-gap is 27% off. Any that it didn't find in the gap (2) count as at its edge. That passed our mark. For impurities of all sorts it missed our pass mark in Ge, since it lacked over a fifth of the levels and it often mistook the change from one guest to another: 29 levels were 24% of the gap off on average, and mostly too high. The tests of the method as it's run here weren't blind: the calculation, and our rules for which values count, were refined after results on those cases had been seen, though nothing was fitted to them. Formation energies were checked only for 8 interstitial 3d metals in Si, and were 0.43 eV (16%) from measured ones on average, and mostly too low.", "formation_energies": "They are VASP's, and aren't shifted to our DFT code's, since no repeat in that code gave one. Only one of the host's elements is set by our DFT code's formation energy of the host. VASP's PAW files here are lighter, and on 247 binary compounds such files' formation energies differed from our DFT code's by 2% on average, but by up to 0.6 eV an ion in oxides."}, "values": {"stable_charges": null, "transition_levels": null, "formation_energy_with_fermi_level_at_valence_band_top_eV": null, "formation_energy_with_fermi_level_in_mid_gap_eV": null}}, "HSE06": {"method": {"name": "HSE06 supercell at one k-point, with the atoms relaxed from where r²SCAN+rVV10 left them after a search in PBEsol, and also from where the other hybrid did, and corrected for its size", "program": "Our DFT code, after the semilocal runs in VASP 6.6.1, with our own scripts for the search, the relaxations and the size correction", "known_error": "As it's run here, against 9 measured levels of interstitials (all in Si or Ge), this method was 0.13 eV off on average, or 12% of the gap (28% at worst), where guessing mid-gap is 26% off. Any that it didn't find in the gap (2) count as at its edge. That missed our pass mark, since it lacked over a fifth of the levels. It gave no value for 1 more. For impurities of all sorts it missed our pass mark in Ge, since it lacked over a fifth of the levels and it often mistook the change from one guest to another: 30 levels were 24% of the gap off on average, and mostly too high. The tests of the method as it's run here weren't blind: the calculation, and our rules for which values count, were refined after results on those cases had been seen, though nothing was fitted to them."}, "values": {"stable_charges": null, "transition_levels": null}}, "DD-RSH-CAM": {"method": {"name": "DD-RSH-CAM supercell at one k-point, with the atoms relaxed from where r²SCAN+rVV10 left them after a search in PBEsol, and also from where the other hybrid did, and corrected for its size", "program": "Our DFT code, after the semilocal runs in VASP 6.6.1, with our own scripts for the search, the relaxations and the size correction", "known_error": "As it's run here, against 9 measured levels of interstitials (all in Si or Ge), this method was 0.23 eV off on average, or 20% of the gap (54% at worst), and mostly too high, where guessing mid-gap is 26% off. Any that it didn't find in the gap (2) count as at its edge. That missed our pass mark, since it lacked over a fifth of the levels. It gave no value for 1 more. For impurities of all sorts it missed our pass mark in Ge, since it lacked over a fifth of the levels and it often mistook the change from one guest to another: 30 levels were 23% of the gap off on average, and mostly too high. The tests of the method as it's run here weren't blind: the calculation, and our rules for which values count, were refined after results on those cases had been seen, though nothing was fitted to them."}, "values": {"stable_charges": null, "transition_levels": null}}}, "agreement": "No functional gave this defect settled charges or levels, so there are none to compare.", "explaining_quantities": {"about": "These are for the first supercell, and the charges that came out stable, except those whose energy is only an estimate. Each functional relaxes from the last one's structure, and stops once it's predicted to gain under 8 meV more (16 in r²SCAN, after its first step), so distances may be a few hundredths of an Å off its own minimum, or still the last one's. One k-point can split bonds that should be equal, by as much as 6% for a soft centre in a narrow gap, and so a splitting of that size doesn't show a real distortion. A guest's move off its site may be false too. Orbitals are Kohn–Sham ones at the supercell's one k-point, which misses the band edges, and count from that functional's own valence-band top with no correction for the cell's charge, so they aren't transition levels. The nearest atoms needn't all be bonded.", "host_band_edges_on_r²SCAN+rVV10's_structure_with_the_mean_potentials_aligned": {"r²SCAN+rVV10": {"valence_band_top_eV": 0.0, "conduction_band_bottom_eV": 0.74}, "HSE06": {"valence_band_top_eV": -0.15, "conduction_band_bottom_eV": 0.91}}, "r²SCAN+rVV10": {"moments_and_shares": "within VASP's atomic spheres", "by_charge": {"+5": {"is_settled": false, "nearest_atoms_Å": {"Se": [2.19, 2.2, 2.3, 2.31]}, "largest_move_of_a_host_atom_Å": 1.21, "the_cell's_moment_μB": 0, "highest_filled_orbital": {"eV": -0.16, "percent_on_the_guest": 0}, "lowest_empty_orbital": {"eV": 0.93, "percent_on_the_guest": 4}}, "+3": {"is_settled": false, "nearest_atoms_Å": {"Se": [2.24, 2.34, 2.34, 2.47]}, "largest_move_of_a_host_atom_Å": 0.63, "the_cell's_moment_μB": 0, "highest_filled_orbital": {"eV": -0.11, "percent_on_the_guest": 5}, "lowest_empty_orbital": {"eV": 0.93, "percent_on_the_guest": 11}}, "-1": {"is_settled": false, "nearest_atoms_Å": {"Se": [2.18, 3.06], "As": [2.35, 2.39]}, "largest_move_of_a_host_atom_Å": 1.29, "the_cell's_moment_μB": 0, "highest_filled_orbital": {"eV": 0.02, "percent_on_the_guest": 7}, "lowest_empty_orbital": {"eV": 1.18, "percent_on_the_guest": 0}}}}, "HSE06": {"moments_and_shares": "Hirshfeld's and Voronoi's, in our DFT code", "by_charge": {"+5": {"is_settled": false, "nearest_atoms_Å": {"Se": [2.16, 2.16, 2.3, 2.32]}, "largest_move_of_a_host_atom_Å": 1.2, "the_cell's_moment_μB": 0, "highest_filled_orbital": {"eV": -0.23, "percent_on_the_guest": 0}, "lowest_empty_orbital": {"eV": 1.34, "percent_on_the_guest": 2}}, "+3": {"is_settled": false, "nearest_atoms_Å": {"Se": [2.25, 2.3, 2.3, 2.63]}, "largest_move_of_a_host_atom_Å": 0.88, "the_cell's_moment_μB": 0, "highest_filled_orbital": {"eV": -0.15, "percent_on_the_guest": 6}, "lowest_empty_orbital": {"eV": 1.46, "percent_on_the_guest": 3}}, "-1": {"is_settled": false, "nearest_atoms_Å": {"Se": [2.18, 3.11], "As": [2.34, 2.36]}, "largest_move_of_a_host_atom_Å": 1.27, "the_cell's_moment_μB": 0, "highest_filled_orbital": {"eV": -0.04, "percent_on_the_guest": 7}, "lowest_empty_orbital": {"eV": 1.51, "percent_on_the_guest": 1}}}}, "DD-RSH-CAM": {"moments_and_shares": "Hirshfeld's and Voronoi's, in our DFT code", "by_charge": {"+5": {"is_settled": false, "nearest_atoms_Å": {"Se": [2.18, 2.19, 2.28, 2.3]}, "largest_move_of_a_host_atom_Å": 1.19, "the_cell's_moment_μB": 0, "highest_filled_orbital": {"eV": -0.19, "percent_on_the_guest": 0}, "lowest_empty_orbital": {"eV": 1.21, "percent_on_the_guest": 4}}, "+3": {"is_settled": false, "nearest_atoms_Å": {"Se": [2.25, 2.3, 2.3, 2.61]}, "largest_move_of_a_host_atom_Å": 0.8, "the_cell's_moment_μB": 0, "highest_filled_orbital": {"eV": -0.16, "percent_on_the_guest": 5}, "lowest_empty_orbital": {"eV": 1.37, "percent_on_the_guest": 3}}, "-1": {"is_settled": false, "nearest_atoms_Å": {"Se": [2.18, 3.09], "As": [2.35, 2.38]}, "largest_move_of_a_host_atom_Å": 1.28, "the_cell's_moment_μB": 0, "highest_filled_orbital": {"eV": -0.02, "percent_on_the_guest": 8}, "lowest_empty_orbital": {"eV": 1.43, "percent_on_the_guest": 1}}}}}, "structure": {"host": {"relaxed_in": "r²SCAN+rVV10", "relaxed_by": "our DFT code", "cell": {"a": 13.681, "b": 3.733, "c": 9.505, "beta": 94.74}, "sites": [["As", "4i", 0.1153, 0, 0.4327], ["As", "4i", 0.2954, 0, 0.8623], ["Se", "4i", 0.131, 0, 0.966], ["Se", "4i", 0.2728, 0, 0.3345], ["Se", "4i", 0.4666, 0, 0.7111]], "starting_structure": "a measured one from the Crystallography Open Database"}, "defect_in_r²SCAN+rVV10": {"supercell_vectors_Å": [[-0.808, 0.0, 9.471], [6.841, -9.333, 0.016], [6.841, 9.333, 0.016]], "the_16_nearest_atoms_from_the_guest_by_charge_Å": {"+5, not settled": [["Se", -1.0, 1.87, 0.51], ["Se", -0.99, -1.9, 0.49], ["Se", 0.57, 0.0, -2.23], ["Se", 2.02, 0.0, 1.11], ["As", 1.68, -2.28, -0.9], ["As", 1.68, 2.29, -0.9], ["As", 0.55, 0.0, 3.04], ["Se", -2.92, 0.0, -2.02], ["As", -3.12, 0.0, 3.11], ["As", 0.37, -3.93, 2.07], ["As", 0.38, 3.96, 2.08], ["As", 3.22, 0.0, -3.15], ["Se", 2.5, -3.79, 0.97], ["Se", 2.5, 3.8, 0.97], ["Se", 0.82, 3.91, -2.52], ["Se", 0.82, -3.9, -2.53]], "+3, not settled": [["Se", 1.57, 0.0, -1.6], ["Se", 0.37, 1.89, 1.32], ["Se", 0.37, -1.89, 1.33], ["Se", -1.87, 0.0, -1.61], ["As", 1.63, 0.0, 2.85], ["As", 2.76, -2.0, -0.16], ["As", 2.76, 2.01, -0.16], ["Se", 3.65, 0.0, 1.58], ["Se", -3.37, -1.84, 1.44], ["Se", -3.37, 1.85, 1.44], ["As", -2.08, 0.0, 3.63], ["As", -4.24, 0.0, -0.41], ["Se", -1.82, -3.67, -1.45], ["Se", -1.82, 3.68, -1.45], ["Se", 1.85, -3.71, -1.9], ["Se", 1.85, 3.72, -1.9]], "-1, not settled": [["Se", -0.92, -1.68, 1.04], ["As", 0.76, 1.27, 1.82], ["As", 2.17, -0.65, -0.73], ["Se", -2.16, 1.22, -1.79], ["Se", 1.61, 1.19, -2.45], ["Se", -0.16, 3.21, 0.62], ["Se", 3.07, 1.23, 1.18], ["Se", 1.44, -2.5, -2.31], ["Se", -2.21, -2.62, -1.81], ["As", 0.71, -3.03, 2.33], ["Se", 2.78, -2.55, 1.23], ["As", 2.41, 3.06, -0.81], ["Se", -3.94, -0.71, 1.2], ["As", -2.36, 1.13, 3.35], ["As", -3.03, -0.7, -3.35], ["As", -4.51, 1.17, -0.82]]}}}, "notes": {"on all the methods": ["Charges from +5 to −3 were calculated, in a supercell of 50 atoms whose images lie 9.5 Å apart. There, at one mean-value k-point, away from Γ, VASP relaxed 77 defect structures with PBEsol, and then, with r²SCAN+rVV10, the best at each charge that the defect held. A relaxation stops, often at its first step in the second functional, once it is predicted to gain under 4 meV more in the first or 8 meV in the second (16 after its first step), and that gain is counted. One that runs out of steps may have up to 50 meV left. The size correction (after Kumagai and Oba) uses a static permittivity of 13 to 101 by axis.", "Only its likeliest places were calculated, so a lower one may have been missed.", "A guest that takes a host atom's site, and leaves that atom between the others, can count as this defect too, but the search often misses such forms. The values aren't compared with those of the two as separate defects, which may cost less.", "Only the nearest neighbours are listed, so longer bonds may be left out.", "Every value leaves out spin–orbit coupling, which in r²SCAN+rVV10 hardly changes the host's gap.", "The host was relaxed with its symmetry kept. On a coarser k-mesh that both codes took, VASP's gap with the supercell's PAW files differs from our DFT code's in HSE06 by −0.013 eV (−1.2%), and in DD-RSH-CAM by +0.009 eV (+0.9%).", "DD-RSH-CAM's share of exact exchange comes from the electronic permittivity in r²SCAN, and wasn't made self-consistent. Fitted to the screening in the random-phase approximation on r²SCAN's bands, its inverse range is 1.22 Å⁻¹.", "The search can miss a lower structure. In the quickest 59 settled defects of a random sample, twelve further random starting structures at each charge that they held lowered the least energy at some Fermi level by over 0.1 eV in 8, in r²SCAN's first supercell, and by up to 1.3 eV (26% of that gap). This record's search had no such random structures.", "These energies are the first supercell's alone, at one k-point. ", "To scale any error here, 0.1 eV is 9.4% of this crystal's gap in HSE06. The tests and other runs of ours that the methods' notes cite mostly used earlier builds of the programs."], "on r²SCAN+rVV10": ["The band edges are HSE06's, by our DFT code, 1.1 eV apart, with the top placed by VASP. Aligned by the mean electrostatic potential, HSE06's valence-band top lies 0.15 eV below r²SCAN+rVV10's, and its conduction-band bottom 0.17 eV above r²SCAN+rVV10's, whose gap is 0.74 eV with the supercell's settings. Unless it is said below, a deep level stays put while those edges move, so its depth changes by that edge's shift.", "The defect's levels aren't settled, since at a charge of −3 a rearrangement reached the far half of the cell. Started from the same rearrangement, the perfect supercell gains nothing that matters in PBEsol, so the rearrangement is the defect's own, and reaches too far for this cell.", "The study goes on without counting those runs of the defect, so none of the numbers below is settled. That leaves no calculated state at a charge of −3, though one there may be stable. It may lie far lower, so any formation energy below may be far too high, and any charge beyond those that were calculated is a guess. As the Fermi level rises through the gap, the defect's charge goes from +5 to +3, then −1. (+5/+3) lies 0.20 eV above the valence-band top and 0.86 eV below the conduction-band bottom. It takes more than one electron at once (negative U), and there the charge +4 lies 0.23 eV higher. (+3/−1) lies 0.37 eV above the valence-band top and 0.69 eV below the conduction-band bottom. It takes more than one electron at once (negative U), and there the charge +2 lies 0.36 eV higher, +1 lies 0.52 eV higher and 0 lies 0.37 eV higher by a hydrogen-like estimate.", "At a charge of −1, it has 1 Se at 2.18 Å and 2 As at 2.35 to 2.39 Å, and one Se atom has moved 1.3 Å away from it. At a charge of +3, it has 4 Se at 2.24 to 2.47 Å. At a charge of +5, it has 4 Se at 2.19 to 2.31 Å, and one As atom has moved 1.2 Å away from it.", "Formation energy, not settled: 1.20 eV with the Fermi level in mid-gap (−0.14 eV at the valence-band top and 0.67 eV at the conduction-band bottom), under the conditions of growth that favour the defect most, with a chemical potential, counted from the element at 0 K, of 0.00 eV for P, in equilibrium with elemental P. Where the energy is below zero, the defect would form until it had moved the Fermi level.", "At a charge of +5 the defect can capture an electron from the conduction-band bottom, which frees 0.63 eV. Its luminescence isn't settled, since with the atoms held the charge of +4 didn't stay on the defect, so these numbers are only for information. The atoms then move, by 13.9 amu^½ Å in mass-weighted distance, and give 0.62 eV to phonons, so the emission peaks at 0.02 eV. By the forces that set off that motion, the phonons' mean energy is 11 meV, and so the Huang–Rhys factor is 55. That makes the band 0.20 eV wide at half its height in the cold, and 0.42 eV at 300 K. The two states' parabolas cross 0.00 eV up, which is the classical barrier to capture without light. Any error in HSE06's gap passes into these energies. This capture is at the level (+5/+4), 0.43 eV above the valence-band top and 0.63 eV below the conduction-band bottom. That isn't among the levels above, since the state at a charge of +4 misses being stable by 0.23 eV where it comes nearest. In that state, with one unpaired electron, it has 4 Se at 2.25 to 2.32 Å.", "At a charge of −3 at least one starting structure didn't settle, or moved atoms too far out for this cell, and is left out. That near the valence-band top, and at so high a charge, (+5/+3) may not lie in the gap at all, given the error of the correction for the cell's size. At a charge of +5 the correction for the cell's size is 0.9 eV. It takes the charge as a point, and hasn't been tested here at so high a charge, so what rests on that state is less sure than usual.", "These further numbers aren't settled. A state at a charge of −3 isn't counted, since a rearrangement reached the far half of the cell. If it is counted, then by r²SCAN+rVV10's own states, at +5, +4, +3, +2, +1, 0, −1, −2 and −3, (−1/−3) lies 0.06 eV below the conduction-band bottom.", "The chemical potentials rest on energies at 0 K in r²SCAN+rVV10, by our DFT code, of the elements, the host and any competing phases, each relaxed within its symmetry and searched for lower magnetic states in small cells. Those phases were picked from lists of known and predicted crystals by earlier calculations and learned potentials' estimates, so one may have been missed. Unmeasured cells that seem to be only the host with a little of the guest weren't counted."], "on HSE06": ["The defect's levels aren't settled, since at a charge of −3 a rearrangement reached the far half of the cell. Started from the same rearrangement, the perfect supercell gains nothing that matters in PBEsol, so the rearrangement is the defect's own, and reaches too far for this cell. The study goes on without counting those runs of the defect, so none of the numbers below is settled. That leaves no calculated state at a charge of −3, though one there may be stable. It may lie far lower, so any formation energy below may be far too high, and any charge beyond those that were calculated is a guess.", "Our DFT code then relaxed the perfect cell and ten of the defect's structures in HSE06, on the same lattice but without dispersion forces. The perfect cell's atoms moved by up to 0.03 Å, which gained 0.09 eV, and the defect's structures were given the same moves beforehand. The valence-band top and the gap of 1.02 eV are HSE06's by our DFT code for the crystal's own cell, whose atoms were relaxed likewise, but on a k-mesh and with its symmetry kept. That narrowed the gap by 0.04 eV.", "At each structure's end our DFT code searched for a lower electronic state, with the net spin free. The atoms were held in that search, so it can miss a state that is lower only once they have moved. For the states that count it found none more than 0.03 eV lower.", "At a charge of +5 the defect was also relaxed from the structure and spin that it has in DD-RSH-CAM, which gave no clearly lower state that it holds tightly.", "As the Fermi level rises through the gap, the defect's charge goes from +5 to +3, then −1. (+5/+3) lies 0.26 eV above the valence-band top and 0.76 eV below the conduction-band bottom. It takes more than one electron at once (negative U), and there the charge +4 lies 0.29 eV higher. (+3/−1) lies 0.44 eV above the valence-band top and 0.58 eV below the conduction-band bottom. It takes more than one electron at once (negative U), and there the charge +2 lies 0.55 eV higher, +1 lies 0.52 eV higher and 0 lies 0.43 eV higher by a hydrogen-like estimate.", "Counting from the valence-band top, the study from r²SCAN+rVV10's energies, in HSE06's gap of 1.06 eV on r²SCAN's structure, has (+5/+3) at 0.20 eV; (+3/−1) at 0.37 eV.", "At a charge of −1, it has 1 Se at 2.18 Å and 2 As at 2.35 Å, and one Se atom has moved 1.3 Å away from it. At a charge of +3, it has 4 Se at 2.25 to 2.63 Å, and one As atom has moved 0.9 Å away from it. At a charge of +5, it has 4 Se at 2.16 to 2.32 Å, and one As atom has moved 1.2 Å away from it.", "The defect's own relaxation in HSE06 gained 0.13 eV at +5, 0.08 eV at +4, 0.16 eV at +3, 0.04 eV at +2, 0.06 eV at +1, 0.03 eV at 0 and 0.03 eV at −1.", "At a charge of +4 the defect can capture a hole from the valence-band top, which frees 0.55 eV. Its luminescence isn't settled, since its levels aren't, so these numbers are only for information. The atoms then move, by 15.0 amu^½ Å in mass-weighted distance, and give 0.54 eV to phonons, so the emission peaks at 0.02 eV. Of that relaxation, 0.08 eV is the correction for the cell's size, mostly for the ions' polarisation beyond it. The motion and its forces are only those within the cell. By the forces that set off that motion, the phonons' mean energy is 9 meV, and so the Huang–Rhys factor is 59. That makes the band 0.16 eV wide at half its height in the cold, and 0.39 eV at 300 K. The two states' parabolas cross 0.00 eV up, which is the classical barrier to capture without light. Any error in HSE06's gap passes into these energies. This capture is at the level (+5/+4), 0.55 eV above the valence-band top and 0.47 eV below the conduction-band bottom. That isn't among the levels above, since the state at a charge of +4 misses being stable by 0.29 eV where it comes nearest. In that state, with one unpaired electron, it has 4 Se at 2.24 to 2.31 Å, and one As atom has moved 0.8 Å away from it.", "At a charge of −3 at least one starting structure didn't settle, or moved atoms too far out for this cell, and is left out. That near the valence-band top, and at so high a charge, (+5/+3) may not lie in the gap at all, given the error of the correction for the cell's size. At a charge of +5 the correction for the cell's size is 0.1 eV. It takes the charge as a point, and hasn't been tested here at so high a charge, so what rests on that state is less sure than usual.", "These further numbers aren't settled. A state at a charge of −3 isn't counted, since a rearrangement reached the far half of the cell before the hybrid's own relaxation. A state at a charge of −2 isn't counted, since in the hybrid even the atoms far from the defect moved a long way. If they are counted, then by HSE06's own states, at +5, +4, +3, +2, +1, 0, −1, −2 and −3, (−1/−3) lies 0.00 eV below the conduction-band bottom, and the uncounted state at a charge of −2 misses being stable by 0.20 eV."], "on DD-RSH-CAM": ["The defect's levels aren't settled, since at a charge of −3 a rearrangement reached the far half of the cell. Started from the same rearrangement, the perfect supercell gains nothing that matters in PBEsol, so the rearrangement is the defect's own, and reaches too far for this cell. The study goes on without counting those runs of the defect, so none of the numbers below is settled. That leaves no calculated state at a charge of −3, though one there may be stable. It may lie far lower, so any formation energy below may be far too high, and any charge beyond those that were calculated is a guess.", "Our DFT code then relaxed the perfect cell and ten of the defect's structures in DD-RSH-CAM, on the same lattice but without dispersion forces. The perfect cell's atoms moved by up to 0.02 Å, which gained 0.05 eV, and the defect's structures were given the same moves beforehand. The valence-band top and the gap of 0.94 eV are DD-RSH-CAM's by our DFT code for the crystal's own cell, whose atoms were relaxed likewise, but on a k-mesh and with its symmetry kept. That narrowed the gap by 0.02 eV. DD-RSH-CAM's share of exact exchange falls from 100% at short range to 6% at long range, which is the inverse of the crystal's electronic permittivity, and is half way between at 0.4 Å.", "At each structure's end our DFT code searched for a lower electronic state, with the net spin free. The atoms were held in that search, so it can miss a state that is lower only once they have moved. For the states that count it found none more than 0.03 eV lower.", "At a charge of +5 the defect was also relaxed from the structure and spin that it has in HSE06, which gave no clearly lower state that it holds tightly.", "As the Fermi level rises through the gap, the defect's charge goes from +5 to +3, then −1. (+5/+3) lies 0.13 eV above the valence-band top and 0.80 eV below the conduction-band bottom. It takes more than one electron at once (negative U), and there the charge +4 lies 0.21 eV higher. (+3/−1) lies 0.40 eV above the valence-band top and 0.54 eV below the conduction-band bottom. It takes more than one electron at once (negative U), and there the charge +2 lies 0.44 eV higher, +1 lies 0.38 eV higher and 0 lies 0.37 eV higher.", "Counting from the valence-band top, the study from r²SCAN+rVV10's energies, in HSE06's gap of 1.1 eV, has (+5/+3) at 0.20 eV; (+3/−1) at 0.37 eV. That puts (+5/+3) 0.86 eV and (+3/−1) 0.69 eV below HSE06's conduction-band bottom.", "At a charge of −1, it has 1 Se at 2.18 Å and 2 As at 2.35 to 2.38 Å, and one Se atom has moved 1.3 Å away from it. At a charge of +3, it has 4 Se at 2.25 to 2.61 Å, and one As atom has moved 0.8 Å away from it. At a charge of +5, it has 4 Se at 2.18 to 2.30 Å, and one As atom has moved 1.2 Å away from it.", "The defect's own relaxation in DD-RSH-CAM gained 0.04 eV at +5, 0.03 eV at +4, 0.08 eV at +3, 0.03 eV at +2, 0.04 eV at +1, 0.03 eV at 0, 0.02 eV at −1 and 0.24 eV at −2.", "At a charge of +5 the defect can capture an electron from the conduction-band bottom, which frees 0.59 eV. Its luminescence isn't settled, since with the atoms held the charge of +4 didn't stay on the defect, so these numbers are only for information. The atoms then move, by 14.1 amu^½ Å in mass-weighted distance, and give 0.59 eV to phonons, which is more than that, so it gives off no light. By the forces that set off that motion, the phonons' mean energy is 7 meV, and so the Huang–Rhys factor is 89. The two states' parabolas cross 0.00 eV up, which is the classical barrier to capture without light. Any error in DD-RSH-CAM's gap passes into these energies. This capture is at the level (+5/+4), 0.35 eV above the valence-band top and 0.59 eV below the conduction-band bottom. That isn't among the levels above, since the state at a charge of +4 misses being stable by 0.21 eV where it comes nearest. In that state, with one unpaired electron, it has 4 Se at 2.23 to 2.32 Å.", "At a charge of −3 at least one starting structure didn't settle, or moved atoms too far out for this cell, and is left out. That near the valence-band top, and at so high a charge, (+5/+3) may not lie in the gap at all, given the error of the correction for the cell's size. At a charge of +5 the correction for the cell's size is 0.1 eV. It takes the charge as a point, and hasn't been tested here at so high a charge, so what rests on that state is less sure than usual.", "These further numbers aren't settled. A state at a charge of −3 isn't counted, since a rearrangement reached the far half of the cell before the hybrid's own relaxation. If it is counted, then by DD-RSH-CAM's own states, at +5, +4, +3, +2, +1, 0, −1, −2 and −3, the uncounted state at a charge of −3 misses being stable by 0.11 eV."]}, "run_times": ["HSE06 single point, with a search for lower states, in our DFT code, 2 runs (50 to 51 atoms): 100 to 231 s each on 8 vCPUs (AMD EPYC, Intel Xeon).", "HSE06 relaxation, with a search for lower states, in our DFT code, 12 runs (50 to 51 atoms): 121 to 5,285 s each on 8 vCPUs (AMD EPYC, Intel Xeon).", "HSE06 band edges of the host in our DFT code (10 atoms): 22 s on 16 vCPUs (AMD EPYC).", "HSE06 relaxation of the host's own cell in our DFT code (10 atoms): 69 s on 8 vCPUs (AMD EPYC).", "HSE06 band edges of the host in our DFT code (10 atoms): 39 s on 8 vCPUs (AMD EPYC).", "DD-RSH-CAM single point, with a search for lower states, in our DFT code, 2 runs (50 to 51 atoms): 186 to 1,497 s each on 8 vCPUs (AMD EPYC, Intel Xeon).", "DD-RSH-CAM relaxation, with a search for lower states, in our DFT code, 12 runs (50 to 51 atoms): 165 to 2,970 s each on 8 vCPUs (AMD EPYC, Intel Xeon).", "DD-RSH-CAM band edges of the host in our DFT code (10 atoms): 30 s on 16 vCPUs (AMD EPYC).", "DD-RSH-CAM relaxation of the host's own cell in our DFT code (10 atoms): 66 s on 8 vCPUs (AMD EPYC).", "DD-RSH-CAM band edges of the host in our DFT code (10 atoms): 181 s on 8 vCPUs (Intel Xeon)."]}